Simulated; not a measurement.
{"formula": "YMgCu4", "space_group": "F-43m", "property": "dilute substitutional solute", "of": {"solute": "S"}, "method": {"name": "r²SCAN supercell, relaxed in a fixed cell and corrected for its strain", "program": "dft", "known_error": "In pure non-magnetic metals, plain r²SCAN missed 22 measured heats of solution by 0.13 eV on average and up to 0.5, 32 changes of volume by 0.6 Å³ and up to 3.8, with transition metals' the worst, and 18 bindings with a vacancy by 0.07 eV and up to 0.2, and all three heats at saturation were 0.3 to 0.7 eV too high; no compound was checked."}, "notes": ["One atom of S took the place of one of Mg or Cu or Y in a supercell of 48 atoms that repeats every 10.1 Å, and the atoms were relaxed in the fixed cell. Each of three unlike sites was calculated."], "values": {"replaces": "Mg", "heat_of_solution_from_its_element_eV": -0.97, "chemical_potential_of_the_replaced_atom_for_that_heat_from_its_element_eV": -0.33, "heat_of_solution_at_saturation_eV": 2.86, "change_of_volume_Å3_per_solute_atom": 2.4}, "structure": {"cell": {"a": 7.169}, "sites": [["Y", "4a", 0, 0, 0], ["Mg", "4c", 0.25, 0.25, 0.25], ["Cu", "16e", 0.6236, 0.6236, 0.6236]], "relaxed_in": "r²SCAN", "starting_structure": "a calculated one from the Materials Project"}, "ground_state": {"method": "r²SCAN", "program": "dft", "energy_above_hull_meV_per_atom": 0, "magnetic_order": "none"}, "notes_on_the_results": {"notes": ["Its heat of solution on Mg is −0.97 eV, counted from orthorhombic S₈ (space group Fddd), so dissolving it gives off heat. That is for the growth of the host that favours the solute most, with a chemical potential, counted from the element at 0 K, of −0.33 eV for Mg, in equilibrium with solid YCu₂ from the Materials Project and solid YCu₅ from the Materials Project. The heat would be −0.96 eV on Cu and 0.17 eV on Y, in the growth that favours each. So those differences needn't be site preferences. The S prefers the site of Mg to that of Cu by 0.11 eV where the host is grown poorest in Mg, the site of Cu to that of Mg by 0.25 eV where it is poorest in Cu, and the site of Mg to that of Cu by 0.01 eV where it is poorest in Y. At saturation the heat on Mg is 2.86 eV, with chemical potentials, counted from the elements at 0 K, of −3.77 eV for S and −0.26 eV for Mg, in equilibrium with solid YS from the Materials Project, solid YMg₂Cu₉ from the Materials Project and solid YCu₅ from the Materials Project. The higher the heat at saturation, the less dissolves.", "With the S on Mg, relaxing moves the nearest atoms: 12 Cu by 0.12 Å outwards on average; 4 Y by 0.14 Å inwards on average. The S ends 0.80 Å off the site, and as nearest neighbours has 3 Cu at 2.43 Å and 3 Y at 2.82 Å. By the cell's stress and the host's bulk modulus, each atom of S would swell the crystal by 2.4 Å³, or 16% of a mean atom's volume. This state has no moments, and no run started with one on the solute.", "On Cu the S would change the volume by +3.3 Å³, and has 6 Cu at 2.47 to 2.75 Å, 3 Y at 2.93 Å and 3 Mg at 3.09 Å. On Y it would change the volume by −2.6 Å³, ends 0.80 Å off the site, and has 3 Cu at 2.40 Å and 3 Mg at 2.63 Å.", "No site between the atoms was calculated. Each cell was relaxed again after the S had been pushed 0.3 Å off its place, so that no symmetry could hold it. That lowered the cell's energy by 0.20 eV for the lone S on Mg and 0.17 eV for the lone S on Y, and the results above are for those forms. A lower form may still have been missed. Zero-point motion and the entropy of vibrations are left out."]}, "run_times": {"this_property": ["Choice of a supercell: 3 s on 16 vCPUs (AMD EPYC).", "r²SCAN single point, 3 runs (6 atoms, 12×12×12 k-mesh): 17 to 19 s each on 4 vCPUs (Intel Xeon), summing to 53 s.", "r²SCAN single point, 10 runs (48 atoms): from 36 s (3×3×3 k-mesh, spin-polarised) to 5.6 min (6×6×6 k-mesh) on 16 vCPUs (Intel Xeon), summing to 22 min.", "r²SCAN relaxation in a fixed cell, 11 runs (48 atoms, 3×3×3 k-mesh): from 15 s (4 steps) to 2.3 min (7 steps) on 16 vCPUs (Intel Xeon), summing to 11 min.", "Together these used 8.9 vCPU-hours.", "Its runs, timed or not, include those on the perfect crystal, but not any shared ones behind its elements' energies and its competing phases."]}}